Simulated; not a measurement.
{"formula": "MgTiO3", "space_group": "R-3", "property": "the elastic constants, and the bulk, shear and Young's moduli", "method": {"name": "small strains, starting from the crystal as relaxed in rVV10", "program": "VASP 6.6.1", "run_in": "rVV10", "as_run": ["VASP strained the relaxed crystal, in rVV10."], "in_general": "The cell is strained slightly along each independent direction, its atoms are relaxed, and the elastic constants are read from the stresses, in the ground state's own method and magnetic order. The moduli are Hill's means for a dense polycrystal at 0 K. They say how a perfect crystal gives at first, and nothing of when it yields or breaks. Our DFT code, VASP or ABINIT gives the forces and stresses, and our own scripts fit the constants to them. Outside our DFT code they also relax the atoms, and they correct VASP's stress for its cutoff."}, "notes": ["VASP strained the relaxed crystal, in rVV10."], "values": {"bulk_modulus_in_GPa": 164, "shear_modulus_in_GPa": 85, "Young's_modulus_in_GPa": 219}, "structure": {"cell": {"a": 5.106, "c": 14.026}, "sites": [["Mg", "6c", 0, 0, 0.145], ["Ti", "6c", 0, 0, 0.3566], ["O", "18f", 0.0172, 0.3708, 0.9197]], "relaxed_in": "rVV10", "starting_structure": "a measured one from the Crystallography Open Database"}, "notes_on_the_results": {"notes": ["Elastic constants in GPa (atoms relaxed under strains of about 1%, x along a and y in the plane of a and b): C₁₁ = 315, C₁₂ = 132, C₁₃ = 85.4, C₃₃ = 258, C₄₄ = 75.8, C₁₄ = 15.4, C₁₅ = 4.4.", "A polycrystal, by Hill's mean: bulk modulus 164 GPa, shear modulus 85.5 GPa, Young's modulus 219 GPa, Poisson's ratio 0.28."]}, "run_times": {"this_calculation": ["The learned potential PET-OMat, finite-difference Hessian to precondition DFT's relaxation, 4 runs (10 atoms): 10 s each on 4 vCPUs (Intel Xeon), summing to 40 s.", "VASP, rVV10 relaxation in a fixed cell for the elastic constants, 4 runs (10 atoms, 200 k-points, 3 steps): 6.0 to 8.0 min each on 16 vCPUs, summing to 27 min.", "Together these used 7.3 vCPU-hours."]}}